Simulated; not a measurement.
{"film": "amorphous Al–Sn–Zn oxide (Al:Sn:Zn = 1:2:4)", "defect": "an oxygen vacancy", "method": "Plane-wave PAW DFT in our DFT code, at the one k-point (¼, ¼, ¼) and at the film's own fixed lattice. r²SCAN found the structures, with the middle of a smooth cutoff at 330 eV in the searches and then at 540 eV. HSE06, DD-PBE0 and HISS are single points at those structures, at 510 eV. DD-PBE0 has 1/ε∞ = 0.287 of exact exchange, by the film's calculated ε∞, and HISS is a double range-separated hybrid. An even number of electrons was relaxed without spin, and then tested for a lower magnetic state in r²SCAN, but in the hybrids only at saddles with a narrow gap. \"HSE06, relaxed\" is no single point, but has each structure converged again in HSE06. At each charge DFT relaxed starting structures about the site, and for a full shell that stayed there a learned potential proposed more. The lowest form at the site was taken, which needn't be the lowest in the cell. Where hops were searched, it then settled, step by step, into any lower minimum that it reaches with its electrons kept, either over less than 0.2 eV or, if that minimum is no hop away, by a way no higher than its lowest hop. Values are for the settled form unless they say otherwise. A vacancy lies at that O site of the perfect film which is left over when all O are matched to those by the least movement, so it can move while trapped electrons stay on some of the same metals. An ionised one often settles at another site, and its main level then includes that move. Annealing, which wasn't done, would let an ionised one find lower sites and the glass close up further about it, and so raise its levels. Where no other start held two electrons, some moved metals or an O by 1 to 3 Å to make room for them, and how fast such a form arises is unknown. A formation energy has the Fermi level at the conduction edge, counts O from ½O₂ and H from ½H₂ at rest, and has Kumagai and Oba's correction for a charge's images. A level (q/q′) is the Fermi level at which those charges tie. Levels are counted from the same method's conduction edge in the perfect cell, with its atoms at rest, so a negative one is in the gap and a positive one in the band. A hop moves an O or H by over 1.5 Å to another site, or changes what an H is bonded to. It keeps any trapped electrons at every minimum and saddle on its way, and in r²SCAN has a barrier back of at least 0.15 eV. Its barrier is r²SCAN's highest saddle over the start, with no zero-point energy or correction for images. Where it has several, those within 0.1 eV of that one were tested too, and some lower ones, as where its prefactor is large. Its rate adds the waiting time over any of them that lengthens the wait by a quarter or more in some method. An untested one may still be the slowest. A rate is along that one way, and counts no time in any minimum but the start. A hop's end may fall further. A single hop may be undone, so these aren't the activation energies of diffusion. Rates are from harmonic transition-state theory with quantum modes and no thermal expansion, times Skodje and Truhlar's tunnelling factor for a parabolic barrier. A prefactor is one saddle's rate divided by exp(−barrier/kT), so it includes the zero-point energy, which the barrier leaves out. Every method's rate has r²SCAN's prefactor, in which any other mode within 15 cm⁻¹ of zero counts as 15. A site that has no such form, as one that traps nothing, has no value. A hop is a site's lowest of its sort in r²SCAN, even where the defect would sooner ionise. A site has no value where none of that sort was converged, and may have none where its search suggests a lower one, so those that have one needn't be typical. Nor has it one in a method in which the hop is shallow, with a filled level at its start or a counted saddle over the conduction edge or within 0.3 eV of it. Two sites of a cell that give the same values, as where they lead to one form, count once. Each quantity is over the sites that have it in all the methods shown, and a method that lacks over a fifth of its sites isn't shown. Sites are grouped by the metals about the vacant site, the hydroxyl's O or the hydride, and for a level about the O that was taken out.", "film's_making": "The film is modelled by 6 cubic and periodic cells of 165 atoms, with no surface and no hydrogen of their own. They're fully oxidised (Al at +3, Sn at +4, Zn at +2), so no cation dopes them, and they have no carriers. A learned potential cooled each from a melt, at 30 K/ps from 1,900 to 700 K, at no pressure. Its cations began mixed at random, and cells so small can't show whether they would separate. r²SCAN relaxed the cells to zero pressure, though a cube keeps a shear stress, mostly of 1 to 2 GPa, and aged them: it put a vacancy (neutral, and +2) or a proton at each O, or a hydride beside each metal atom, relaxed, undid that and relaxed again, and kept forms that were over 0.04 eV lower with no O–O or metal–metal bond. A wider search can still find lower ones. A sputtered or ALD film isn't made so, and its structure may differ.", "known_errors": {"levels": "A random sample of defects was repeated, across some tens of amorphous oxides of In or Sn with various other cations. At the same structures, 34 r²SCAN levels differed in VASP by 0.03 eV, and 70 formation energies by 0.05 (root mean squares; 2 and 4% of the gap). From each method's conduction edge, 136 levels lay on average 0.53 eV higher in r²SCAN than in the RPA with G₀W₀'s edge, and 0.38 higher in HSE06 (20 and 14% of G₀W₀'s gap). DD-PBE0's and HISS's differed from the RPA's by 2 and 4% of it (root mean squares), though their gaps are 19 and 23% wider. None of those was a one-electron level, or that of a hydroxyl's own search. The following tests are of the same methods in amorphous In–Ga–Zn oxides, and not in this film. At 34 sites r²SCAN's search was repeated with twice the effort and another seed. Of their 60 forms, 49 kept their energy within 0.05 eV. Seven came out lower, by up to 0.4 eV (about 30% of r²SCAN's gap), and four higher, by up to 0.75. Forms in five compositions were relaxed again in cells eight times as large, in r²SCAN at the lower cutoff and with no new search. Some bare vacancies then gave their electrons to the band, and fell by 0.4 to 1.5 eV (30% of r²SCAN's gap or more), so the small cell can hold forms that a film wouldn't. They were all three neutral ones whose filled level lay within 0.3 eV of the conduction edge, three of 13 from there to 0.7, and seven of nine at +1 within 0.6, but none of 13 deeper forms. With electrons kept at the defect, 39 levels moved by 0.05 eV (root mean square; 4% of that gap), and 81 formation energies by 0.06, but 20 others, in which more than five atoms move over 0.5 Å, by 0.18 (15%). Where the ionised vacancy barely stays at its site, how far it settles depends on the search. ", "hops": "A random sample of defects was repeated, across some tens of amorphous oxides of In or Sn with various other cations. At the same structures, 55 r²SCAN barriers differed in VASP by 0.04 eV (root mean square; 5% of their mean). Against the RPA at the same structures, 227 barriers differed by 14% of their mean in r²SCAN, 8% in HSE06, 7% in DD-PBE0 and 18% in HISS (root mean squares). On average r²SCAN's were 7% lower, and HISS's 7% higher. The following tests are of the same methods in amorphous In–Ga–Zn oxides, and not in this film. At 34 sites r²SCAN's search was repeated with twice the effort and another seed. Of their 50 lowest barriers, 37 stayed within 0.05 eV. The rest moved by a median of 24%, and three several-fold, mostly as the defect began in another form. At the full cutoff and with opposite finite differences, 12 hops' r²SCAN prefactors moved by 0.08 of a decade (root mean square; 20%), but the harmonic approximation itself wasn't tested. Converged again in cells eight times as large, in r²SCAN at the lower cutoff, 61 barriers moved by 0.10 eV (root mean square; 12% of their mean), and most where the defect rearranges the film widely. Nine more had saddles whose filled level lay over r²SCAN's conduction edge or within 0.3 eV of it, and at least four of those ionised. Even with their electrons kept at the defect, the nine fell by 25% on average (17% in HSE06 at those structures), and two by over 75%. "}, "lab_check": {"levels": "Nothing that this method gives for defects in this film has been checked against measurements. Against six measured amorphous oxides with Sn or Mg, HSE06's gaps were on average 31% too narrow, and HISS's and DD-PBE0's 12 and 15% off (root mean squares). What follows is of the same method in oxides of In, Ga and Zn alone. We found no measured thermodynamic level or formation energy of this defect in an amorphous film, so those and their trends with composition are unchecked. In crystalline ZnO, each method makes the vacancy deep, with no stable +1 charge, as is observed. Its filled level's depth there was 32% (1.0 eV) less than its absorption peak's energy in HSE06, which misses our bar of 0.8 eV, and 9 to 11% less in DD-PBE0 and HISS. With no bar set, 53 neutral vacancies' filled levels in amorphous InGaZnO₄ were compared with the mean optical depths of states in two sorts of transistor, which were put down to vacancies only by comparison with DFT. On average HSE06's were 17 and 31% too shallow, DD-PBE0's 36 and 13% too deep, and HISS's within 15%. HSE06's gap of amorphous InGaZnO₄ is 21% under measured ones, and DD-PBE0's and HISS's are 8 to 9% over.", "hops": "Nothing that this method gives for defects in this film has been checked against measurements. Against six measured amorphous oxides with Sn or Mg, HSE06's gaps were on average 31% too narrow, and HISS's and DD-PBE0's 12 and 15% off (root mean squares). What follows is of the same method in oxides of In, Ga and Zn alone. We found no measured barrier or rate that is known to be this defect's, so these values are unchecked. Models of films' anneals and transistors' drift that were built on like calculations have missed their tests against measurements."}, "density_g/cm³": 5.56, "sites": "12 in 6 cells, each chosen at random, apart from its cell's others", "of_which_are_in_a_lower_form_of_their_cell,_to_which_the_defect_led,_and_needn't_be_typical": 1, "mean_gap_eV": {"r²SCAN": 1.52, "HSE06": 2.66, "DD-PBE0": 3.74, "HISS": 3.59, "HSE06, relaxed": 2.72}, "sites_that_trap_no_further_electrons_in_r²SCAN,_which_alone_searched_them": 0, "other_sites_by_their_stable_charge_at_the_conduction_edge,_before_any_hop": {"r²SCAN": {"+2": 6, "0": 6}, "HSE06": {"0": 11, "+2": 1}, "DD-PBE0": {"0": 12}, "HISS": {"0": 12}, "HSE06, relaxed": {"0": 11, "+2": 1}}, "sites_whose_lowest_way_out_found_in_r²SCAN_is_to_ionise,_by_charge": {"0": 8}, "the level (+2/0) from the conduction edge, in eV": {"sites": 12, "mean": {"r²SCAN": -0.06, "HSE06": -0.29, "DD-PBE0": -0.73, "HISS": -0.6, "HSE06, relaxed": -0.33}, "standard_deviation": {"r²SCAN": 0.31, "HSE06": 0.33, "DD-PBE0": 0.33, "HISS": 0.36, "HSE06, relaxed": 0.32}, "least": {"r²SCAN": -0.65, "HSE06": -0.91, "DD-PBE0": -1.36, "HISS": -1.31, "HSE06, relaxed": -0.95}, "most": {"r²SCAN": 0.36, "HSE06": 0.17, "DD-PBE0": -0.27, "HISS": -0.09, "HSE06, relaxed": 0.12}, "HSE06's_mean_by_the_metals": {"Sn2Zn": "-0.46 at 3 sites", "SnZn3": "-0.37 at 4 sites"}}, "the level (+2/0) from the conduction edge once each charge has made the most downhill of its lowest few hops, if any, in eV": {"sites": 11, "mean": {"r²SCAN": 0.05, "HSE06": -0.16, "DD-PBE0": -0.6, "HISS": -0.47, "HSE06, relaxed": -0.2}, "standard_deviation": {"r²SCAN": 0.26, "HSE06": 0.26, "DD-PBE0": 0.27, "HISS": 0.3, "HSE06, relaxed": 0.26}, "least": {"r²SCAN": -0.44, "HSE06": -0.68, "DD-PBE0": -1.11, "HISS": -1.02, "HSE06, relaxed": -0.71}, "most": {"r²SCAN": 0.5, "HSE06": 0.27, "DD-PBE0": -0.17, "HISS": -0.03, "HSE06, relaxed": 0.24}, "HSE06's_mean_by_the_metals": {"Sn2Zn": "-0.21 at 3 sites", "SnZn3": "-0.13 at 4 sites"}}, "the level (+2/0) from the conduction edge with both charges at the chosen site, before any settling elsewhere, in eV": {"sites": 12, "mean": {"r²SCAN": -0.14, "HSE06": -0.36, "DD-PBE0": -0.8, "HISS": -0.67, "HSE06, relaxed": -0.4}, "standard_deviation": {"r²SCAN": 0.33, "HSE06": 0.33, "DD-PBE0": 0.33, "HISS": 0.34, "HSE06, relaxed": 0.33}, "least": {"r²SCAN": -0.65, "HSE06": -0.91, "DD-PBE0": -1.36, "HISS": -1.31, "HSE06, relaxed": -0.95}, "most": {"r²SCAN": 0.36, "HSE06": 0.17, "DD-PBE0": -0.27, "HISS": -0.09, "HSE06, relaxed": 0.12}, "HSE06's_mean_by_the_metals": {"Sn2Zn": "-0.69 at 3 sites", "SnZn3": "-0.37 at 4 sites"}}, "the formation energy at charge +2, in eV": {"sites": 12, "mean": {"r²SCAN": 3.61, "HSE06": 3.84, "DD-PBE0": 4.79, "HISS": 4.85, "HSE06, relaxed": 3.92}, "standard_deviation": {"r²SCAN": 0.74, "HSE06": 0.76, "DD-PBE0": 0.77, "HISS": 0.85, "HSE06, relaxed": 0.76}, "least": {"r²SCAN": 2.79, "HSE06": 2.99, "DD-PBE0": 3.89, "HISS": 3.77, "HSE06, relaxed": 3.09}, "most": {"r²SCAN": 5.25, "HSE06": 5.53, "DD-PBE0": 6.51, "HISS": 6.71, "HSE06, relaxed": 5.61}}, "the formation energy at charge 0, in eV": {"sites": 12, "mean": {"r²SCAN": 3.48, "HSE06": 3.27, "DD-PBE0": 3.34, "HISS": 3.64, "HSE06, relaxed": 3.26}, "standard_deviation": {"r²SCAN": 0.37, "HSE06": 0.38, "DD-PBE0": 0.39, "HISS": 0.43, "HSE06, relaxed": 0.37}, "least": {"r²SCAN": 2.98, "HSE06": 2.81, "DD-PBE0": 2.87, "HISS": 3.18, "HSE06, relaxed": 2.81}, "most": {"r²SCAN": 4.15, "HSE06": 3.91, "DD-PBE0": 3.97, "HISS": 4.26, "HSE06, relaxed": 3.91}, "HSE06's_mean_by_the_metals": {"Sn2Zn": "3.13 at 3 sites", "SnZn3": "3.45 at 4 sites"}}, "the trapped electrons' Kohn–Sham level, where it's the highest filled one, at charge 0, from the conduction edge, in eV": {"sites": 10, "mean": {"r²SCAN": -0.83, "HSE06": -1.47, "DD-PBE0": -2.41, "HISS": -2.0, "HSE06, relaxed": -1.54}, "standard_deviation": {"r²SCAN": 0.23, "HSE06": 0.26, "DD-PBE0": 0.28, "HISS": 0.31, "HSE06, relaxed": 0.23}, "least": {"r²SCAN": -1.25, "HSE06": -1.97, "DD-PBE0": -2.93, "HISS": -2.58, "HSE06, relaxed": -2.02}, "most": {"r²SCAN": -0.56, "HSE06": -1.12, "DD-PBE0": -2.04, "HISS": -1.56, "HSE06, relaxed": -1.29}, "HSE06's_mean_by_the_metals": {"Sn2Zn": "-1.70 at 3 sites", "SnZn3": "-1.41 at 3 sites"}, "note": "It leaves out any site whose level is buried in the valence band in one of these methods, and so may be too shallow."}, "the barrier of the lowest hop found at charge +2 (the vacancy moves), in eV": {"sites": 12, "mean": {"r²SCAN": 0.61, "HSE06": 0.65, "DD-PBE0": 0.68, "HISS": 0.75, "HSE06, relaxed": 0.65}, "standard_deviation": {"r²SCAN": 0.38, "HSE06": 0.39, "DD-PBE0": 0.4, "HISS": 0.43, "HSE06, relaxed": 0.39}, "least": {"r²SCAN": 0.22, "HSE06": 0.24, "DD-PBE0": 0.26, "HISS": 0.29, "HSE06, relaxed": 0.24}, "most": {"r²SCAN": 1.57, "HSE06": 1.66, "DD-PBE0": 1.71, "HISS": 1.84, "HSE06, relaxed": 1.66}}, "log10 of the rate per second of the lowest hop found at charge +2 (the vacancy moves), at 100 °C": {"sites": 12, "mean": {"r²SCAN": 4.9, "HSE06": 4.3, "DD-PBE0": 3.9, "HISS": 2.8, "HSE06, relaxed": 4.3}, "standard_deviation": {"r²SCAN": 4.9, "HSE06": 5.0, "DD-PBE0": 5.1, "HISS": 5.5, "HSE06, relaxed": 5.0}}, "log10 of the rate per second of the lowest hop found at charge +2 (the vacancy moves), at 250 °C": {"sites": 12, "mean": {"r²SCAN": 7.2, "HSE06": 6.8, "DD-PBE0": 6.5, "HISS": 5.8, "HSE06, relaxed": 6.8}, "standard_deviation": {"r²SCAN": 3.4, "HSE06": 3.5, "DD-PBE0": 3.5, "HISS": 3.8, "HSE06, relaxed": 3.5}}, "log10 of the rate per second of the lowest hop found at charge +2 (the vacancy moves), at 400 °C": {"sites": 12, "mean": {"r²SCAN": 8.5, "HSE06": 8.2, "DD-PBE0": 8.0, "HISS": 7.4, "HSE06, relaxed": 8.2}, "standard_deviation": {"r²SCAN": 2.6, "HSE06": 2.7, "DD-PBE0": 2.7, "HISS": 2.9, "HSE06, relaxed": 2.7}}, "the barrier of the lowest hop found at charge 0 (the vacancy moves), in eV": {"sites": 9, "mean": {"HSE06": 1.48, "DD-PBE0": 1.58, "HISS": 1.81}, "standard_deviation": {"HSE06": 0.49, "DD-PBE0": 0.52, "HISS": 0.6}, "least": {"HSE06": 0.79, "DD-PBE0": 0.83, "HISS": 1.0}, "most": {"HSE06": 2.49, "DD-PBE0": 2.61, "HISS": 2.88}, "note": "In r²SCAN the defect would probably ionise first at 5 of them, and the hop is shallow at 3 of them, where a larger cell would probably lower its barrier."}, "log10 of the rate per second of the lowest hop found at charge 0 (the vacancy moves), at 100 °C": {"sites": 9, "mean": {"HSE06": -6.2, "DD-PBE0": -7.5, "HISS": -10.6}, "standard_deviation": {"HSE06": 6.1, "DD-PBE0": 6.5, "HISS": 7.5}}, "log10 of the rate per second of the lowest hop found at charge 0 (the vacancy moves), at 250 °C": {"sites": 9, "mean": {"HSE06": -0.5, "DD-PBE0": -1.5, "HISS": -3.7}, "standard_deviation": {"HSE06": 4.2, "DD-PBE0": 4.5, "HISS": 5.2}}, "log10 of the rate per second of the lowest hop found at charge 0 (the vacancy moves), at 400 °C": {"sites": 9, "mean": {"HSE06": 2.6, "DD-PBE0": 1.9, "HISS": 0.2}, "standard_deviation": {"HSE06": 3.2, "DD-PBE0": 3.4, "HISS": 3.9}}}